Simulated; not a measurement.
{"material": "amorphous SiO₂/largely crystalline HfO₂ with an oxide layer of 75% Ba and 25% Po", "family": "dipole layers between amorphous silica and largely crystalline hafnia", "design": {"dopant": "Ba", "codopant": "Po", "share": 25}, "added_cations_1e14_per_cm2": {"Ba": 5.44, "Po": 1.81}, "method": "Learned potentials made this structure. NEP89 quenched the two films, and PET-MAD relaxed them, and then, with every mass set to 25 u, melted the middle of the stack at 5000 K, held it at 3200 K for 4.5 ps, cooled it to 1400 K in 9 ps and then to 100 K, and relaxed it. r²SCAN at 500 eV (PAW, Γ point, dipole correction) then relaxed it for up to 12 steps, towards 0.12 eV/Å. Atoms tagged 0 stayed where the potentials put them, and those tagged 2 moved as one body. The undoped stacks' and crystalline oxides' values were calculated beforehand in the DFT code, with the same PAW files. A threshold shift is the vacuum step of a blank, which is the same stack with a layer of HfO₂, less this stack's.", "check_against_measurements": "This method missed its check: for six elements, differences between mean shifts were 0.32 V off, where 0.25 was allowed and predicting no change gives 0.44. That supports a large change's direction, and not its size. The other quantities are unchecked. No measured shift was compared for Ba. No measured shift was compared for Po.", "limits": "There is no silicon channel, gate metal or fixed charge, and the layer was put at the interface by hand. The potentials have no explicit long-range electrostatics. PET-MAD's energies favour large dipoles more than r²SCAN's do, so it probably exaggerates differences between layers. The slab's free faces can set its gap. The melt's height is fixed by an assumed volume for each oxide, which the added thickness mostly repeats.", "note": "This is one small glass. Its step scatters from glass to glass by 0.6 to 1.2 V, depending on the layer, so only the mean of many is a prediction. A state's shares are as the DFT code divides it among the atoms, and another division would give other shares.", "zero_of_the_shifts": "The blank only adds HfO₂ to HfO₂, which should shift nothing, yet its vacuum step lies 0.26 ± 0.05 V from that of the stack with no layer, for an unknown cause. So the zero of these shifts is unsure by about that much, and those from the blank were mostly more negative than the measured ones.", "threshold_shift_of_all_cells_V": {"mean": -1.208, "standard_error": 0.083, "cells": 128, "mean_from_the_stack_with_no_layer": -0.944}, "r2SCAN": {"vacuum_step_hafnia_less_silica_eV": 0.653, "slab_gap_eV": 1.791, "highest_filled_state_shares": {"O": 0.4, "Si": 0.0, "Hf": 0.05, "Ba": 0.01, "Po": 0.53}, "lowest_empty_state_shares": {"O": 0.68, "Si": 0.23, "Hf": 0.0, "Ba": 0.09, "Po": 0.0}, "threshold_shift_V": -2.343, "largest_force_left_eV_per_angstrom": 0.244, "dopants": {"Ba": {"effective_coordination_number": 5.04, "oxygen_bond_angstrom": 2.662, "share_of_its_oxygens_on_Si": 0.35, "share_of_its_oxygens_on_Hf": 0.7}, "Po": {"effective_coordination_number": 3.92, "oxygen_bond_angstrom": 2.212, "share_of_its_oxygens_on_Si": 0.0, "share_of_its_oxygens_on_Hf": 1.0}}, "Si_O_Si_bridges": 45, "oxygens_on_one_Si": 6, "O_O_bonds": 1}, "structure_from_the_learned_potentials": {"cell_angstrom": [10.5, 10.5, 30.0], "elements": "O O O O O O O O O Si O O Si Si O Si Si Si O O O O O O O Si O O O O O Si O O O O O O O O O O Si Si Si O Si O O O Si O O O Si Si O O Si Si Si O Si O Si Si O O Si O Si Si O Hf O O O O O O O Hf Hf O O O Hf Hf O Hf O O O Hf Hf O Hf O O O Hf O O O O O O Hf O O O O Hf O O Hf O Hf Hf O O O O Hf O Hf O O O O O Hf O Hf Hf O Hf Hf O Hf O Hf O O O Ba Ba O O O Ba O Ba O Ba O O Po O Ba Po O", "tags": "100100010010101110101101110110001101111000110010000000101110111110110000222121121221112121122211111112121211212221111122122112111222221221222122111111111111111111", "positions_angstrom": [[2.151, 1.651, 10.723], [7.977, 2.748, 7.019], [0.426, 9.484, 7.602], [2.538, 10.086, 12.405], [2.584, 2.646, 5.892], [4.185, 0.449, 6.353], [9.515, 9.741, 5.415], [1.521, 5.728, 9.973], [2.039, 4.202, 7.918], [7.746, 1.691, 8.215], [0.023, 7.476, 11.531], [6.371, 1.012, 7.758], [2.736, 0.707, 9.503], [0.568, 9.525, 5.975], [4.459, 5.473, 13.508], [5.368, 5.315, 9.82], [1.29, 6.436, 11.457], [9.56, 9.828, 8.389], [6.807, 10.24, 10.186], [1.297, 8.131, 5.478], [6.872, 5.554, 12.439], [4.346, 0.809, 9.641], [8.597, 4.931, 5.778], [7.898, 8.011, 11.738], [7.577, 2.18, 9.773], [5.526, 4.621, 12.627], [0.085, 3.268, 6.39], [5.5, 7.776, 12.898], [5.909, 6.75, 10.403], [8.351, 9.051, 7.634], [9.152, 0.88, 8.219], [5.559, 10.349, 7.011], [3.699, 1.872, 13.01], [8.764, 6.272, 10.117], [2.138, 6.81, 7.654], [2.246, 9.686, 9.881], [9.503, 9.081, 9.841], [6.082, 1.298, 11.999], [1.005, 5.178, 12.374], [9.245, 4.48, 8.362], [2.243, 1.184, 8.044], [7.773, 6.522, 7.729], [6.559, 7.091, 11.871], [2.942, 9.014, 11.224], [9.147, 3.828, 6.853], [1.614, 5.299, 5.595], [5.305, 1.756, 13.326], [8.038, 7.598, 5.392], [1.598, 0.23, 5.642], [6.657, 4.666, 8.989], [1.607, 3.85, 6.4], [4.051, 5.562, 8.912], [10.165, 6.702, 6.758], [6.602, 9.758, 5.871], [7.353, 1.064, 11.009], [1.216, 6.734, 6.318], [1.028, 1.801, 13.032], [3.923, 7.376, 15.237], [5.271, 9.952, 9.742], [2.69, 1.112, 6.475], [5.029, 6.876, 14.192], [2.541, 7.5, 11.618], [9.163, 7.758, 10.731], [4.523, 9.048, 10.854], [2.342, 1.223, 12.353], [8.066, 5.465, 8.909], [4.996, 4.348, 11.102], [8.727, 1.08, 11.8], [8.619, 6.443, 6.356], [5.19, 9.317, 8.243], [2.451, 5.576, 8.666], [8.099, 9.102, 6.022], [5.626, 4.013, 22.79], [4.156, 7.514, 24.178], [2.86, 2.267, 24.553], [5.757, 9.308, 17.337], [5.302, 9.264, 24.603], [6.916, 5.864, 20.98], [9.32, 2.798, 19.549], [8.155, 4.015, 22.6], [2.565, 7.246, 18.302], [6.742, 5.764, 23.081], [1.491, 2.267, 23.078], [1.624, 2.176, 20.957], [1.646, 5.827, 20.941], [7.218, 7.554, 18.88], [1.493, 9.266, 23.076], [8.484, 7.488, 20.536], [0.054, 2.264, 24.604], [2.956, 0.733, 20.404], [4.036, 2.676, 20.119], [2.861, 9.268, 24.55], [2.859, 5.77, 24.552], [4.156, 0.514, 24.18], [8.14, 4.132, 20.524], [5.498, 1.944, 17.367], [5.78, 2.148, 19.382], [10.122, 8.213, 19.397], [1.564, 6.15, 15.98], [3.405, 4.004, 16.428], [3.316, 6.145, 16.728], [2.906, 7.516, 22.593], [4.791, 7.798, 19.99], [5.3, 5.763, 24.603], [9.882, 9.078, 20.56], [8.11, 5.767, 24.557], [7.269, 0.558, 18.754], [6.743, 0.432, 16.282], [0.376, 4.016, 22.791], [7.19, 9.204, 20.926], [0.377, 7.516, 22.79], [0.054, 9.266, 24.603], [9.406, 7.515, 24.183], [6.637, 4.088, 19.046], [7.056, 2.292, 20.946], [2.494, 4.012, 20.405], [2.234, 9.318, 20.49], [7.008, 7.626, 16.576], [4.154, 4.013, 24.181], [8.156, 0.515, 22.599], [8.448, 6.41, 16.704], [8.112, 2.267, 24.558], [8.157, 7.514, 22.599], [0.199, 2.523, 17.902], [4.892, 0.319, 20.013], [6.743, 2.266, 23.083], [6.41, 6.584, 14.964], [1.29, 1.808, 16.287], [9.817, 3.773, 16.777], [2.905, 0.516, 22.594], [5.628, 0.516, 22.791], [9.408, 0.514, 24.182], [0.377, 0.515, 22.787], [1.491, 5.767, 23.077], [2.86, 7.354, 20.318], [5.302, 2.264, 24.608], [6.744, 9.265, 23.08], [5.971, 9.283, 19.324], [5.63, 7.514, 22.79], [9.406, 4.015, 24.185], [8.111, 9.268, 24.556], [5.707, 5.979, 19.305], [2.903, 4.016, 22.596], [0.053, 5.766, 24.606], [5.556, 0.899, 14.661], [1.079, 4.114, 14.675], [1.246, 9.385, 17.588], [10.145, 0.582, 18.472], [1.489, 3.803, 18.705], [8.158, 1.601, 15.732], [10.392, 3.159, 10.878], [3.901, 5.397, 19.825], [10.491, 5.986, 17.986], [9.346, 5.666, 20.295], [7.322, 4.137, 16.112], [2.724, 0.965, 18.334], [5.402, 6.23, 17.37], [3.392, 1.943, 16.567], [7.806, 9.305, 15.706], [9.497, 0.265, 14.07], [8.88, 0.701, 20.127], [5.85, 3.308, 13.525]]}, "structure_after_r2SCAN": {"cell_angstrom": [10.5, 10.5, 30.0], "elements": "O O O O O O O O O Si O O Si Si O Si Si Si O O O O O O O Si O O O O O Si O O O O O O O O O O Si Si Si O Si O O O Si O O O Si Si O O Si Si Si O Si O Si Si O O Si O Si Si O Hf O O O O O O O Hf Hf O O O Hf Hf O Hf O O O Hf Hf O Hf O O O Hf O O O O O O Hf O O O O Hf O O Hf O Hf Hf O O O O Hf O Hf O O O O O Hf O Hf Hf O Hf Hf O Hf O Hf O O O Ba Ba O O O Ba O Ba O Ba O O Po O Ba Po O", "tags": "100100010010101110101101110110001101111000110010000000101110111110110000222121121221112121122211111112121211212221111122122112111222221221222122111111111111111111", "positions_angstrom": [[2.113, 1.647, 10.711], [7.977, 2.748, 7.019], [0.426, 9.484, 7.602], [2.541, 10.107, 12.393], [2.584, 2.646, 5.892], [4.185, 0.449, 6.353], [9.515, 9.741, 5.415], [1.549, 5.73, 9.986], [2.039, 4.202, 7.918], [7.746, 1.691, 8.215], [0.075, 7.455, 11.509], [6.371, 1.012, 7.758], [2.726, 0.712, 9.513], [0.568, 9.525, 5.975], [4.552, 5.659, 13.544], [5.375, 5.35, 9.84], [1.355, 6.432, 11.481], [9.56, 9.828, 8.389], [6.808, 10.272, 10.175], [1.297, 8.131, 5.478], [6.924, 5.586, 12.424], [4.338, 0.817, 9.618], [8.597, 4.931, 5.778], [7.969, 8.028, 11.703], [7.581, 2.21, 9.744], [5.537, 4.718, 12.676], [0.085, 3.268, 6.39], [5.679, 7.873, 12.938], [5.954, 6.787, 10.395], [8.351, 9.051, 7.634], [9.152, 0.88, 8.219], [5.559, 10.349, 7.011], [3.7, 1.931, 12.905], [8.804, 6.276, 10.086], [2.138, 6.81, 7.654], [2.269, 9.677, 9.869], [9.545, 9.073, 9.825], [6.048, 1.462, 11.873], [1.095, 5.204, 12.434], [9.245, 4.48, 8.362], [2.243, 1.184, 8.044], [7.773, 6.522, 7.729], [6.627, 7.126, 11.873], [2.96, 9.032, 11.233], [9.147, 3.828, 6.853], [1.614, 5.299, 5.595], [5.294, 1.833, 13.254], [8.038, 7.598, 5.392], [1.598, 0.23, 5.642], [6.657, 4.666, 8.989], [1.607, 3.85, 6.4], [4.051, 5.562, 8.912], [10.165, 6.702, 6.758], [6.602, 9.758, 5.871], [7.343, 1.114, 10.992], [1.216, 6.734, 6.318], [1.03, 1.81, 13.047], [4.179, 7.699, 15.272], [5.273, 9.97, 9.746], [2.69, 1.112, 6.475], [5.215, 7.013, 14.276], [2.586, 7.513, 11.613], [9.221, 7.746, 10.716], [4.542, 9.067, 10.864], [2.341, 1.247, 12.359], [8.066, 5.465, 8.909], [4.982, 4.448, 11.145], [8.713, 1.093, 11.781], [8.619, 6.443, 6.356], [5.19, 9.317, 8.243], [2.451, 5.576, 8.666], [8.099, 9.102, 6.022], [5.992, 4.298, 23.042], [4.522, 7.799, 24.43], [3.227, 2.552, 24.804], [6.118, 9.61, 17.54], [5.669, 9.548, 24.855], [7.2, 6.167, 21.213], [9.618, 3.15, 19.789], [8.522, 4.3, 22.852], [2.783, 7.568, 18.56], [7.109, 6.048, 23.333], [1.858, 2.552, 23.33], [1.936, 2.463, 21.199], [1.997, 6.105, 21.217], [7.522, 7.815, 19.072], [1.859, 9.55, 23.327], [8.76, 7.788, 20.759], [0.42, 2.548, 24.856], [3.279, 0.981, 20.641], [4.383, 2.922, 20.442], [3.228, 9.553, 24.802], [3.226, 6.055, 24.803], [4.522, 0.798, 24.432], [8.417, 4.447, 20.752], [6.138, 2.093, 17.564], [6.119, 2.392, 19.595], [10.312, 8.579, 19.534], [1.723, 6.65, 16.127], [3.671, 4.657, 16.335], [3.504, 6.57, 16.848], [3.272, 7.8, 22.845], [5.081, 8.12, 20.171], [5.667, 6.048, 24.855], [10.125, 9.414, 20.721], [8.476, 6.051, 24.809], [7.693, 0.776, 19.252], [6.71, 0.605, 16.142], [0.742, 4.301, 23.043], [7.446, 9.387, 21.219], [0.743, 7.801, 23.042], [0.42, 9.55, 24.855], [9.773, 7.8, 24.435], [6.932, 4.401, 19.244], [7.359, 2.63, 21.197], [2.845, 4.288, 20.647], [2.496, 9.562, 20.963], [7.146, 7.816, 16.682], [4.521, 4.298, 24.433], [8.522, 0.8, 22.85], [8.63, 6.665, 16.829], [8.478, 2.552, 24.81], [8.524, 7.799, 22.851], [0.548, 2.871, 18.155], [5.226, 0.584, 20.208], [7.11, 2.55, 23.335], [6.562, 6.646, 15.072], [1.675, 2.243, 16.615], [10.088, 4.027, 16.967], [3.272, 0.801, 22.846], [5.994, 0.8, 23.043], [9.775, 0.799, 24.434], [0.743, 0.8, 23.039], [1.857, 6.052, 23.329], [3.155, 7.665, 20.553], [5.669, 2.549, 24.86], [7.11, 9.55, 23.332], [6.347, 9.58, 19.544], [5.996, 7.799, 23.042], [9.772, 4.3, 24.436], [8.478, 9.553, 24.808], [5.989, 6.294, 19.508], [3.27, 4.3, 22.848], [0.419, 6.05, 24.857], [5.625, 0.864, 14.461], [1.488, 4.378, 14.935], [1.59, 9.791, 17.683], [10.45, 0.937, 18.695], [1.763, 4.22, 18.97], [8.201, 1.698, 15.596], [10.372, 3.182, 11.135], [4.234, 5.684, 20.096], [10.714, 6.342, 18.165], [9.633, 5.981, 20.51], [7.595, 4.26, 16.39], [2.942, 0.979, 18.714], [5.587, 6.625, 17.585], [3.79, 2.568, 17.123], [7.783, 9.438, 15.583], [9.489, 0.225, 14.102], [9.326, 1.065, 20.41], [5.813, 3.378, 13.52]]}, "run_times": ["melt and quench of 2 cells with the learned potential PET-MAD, 64 runs (162 atoms): 1,970 to 12,846 s each on 4 vCPUs (AMD EPYC, Intel Xeon).", "r²SCAN relaxation, 128 runs (162 atoms): 371 to 2,532 s each on 16 vCPUs (AMD EPYC, Intel Xeon).", "HSE06 single point, 4 runs (162 atoms): 584 to 1,464 s each on 16 vCPUs (AMD EPYC, Intel Xeon)."]}